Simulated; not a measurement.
{"formula": "C7H6BrCl", "space_group": "Pna2_1", "property": "orbital make-up of the electronic states", "method": {"name": "r²SCAN+rVV10, with Löwdin's projections of the states", "program": "our DFT code", "known_error": "In our tests on 61 crystals, our DFT code and VASP agreed within 0.05 eV on a centre and 1 point on a share nine times in ten, but another choice of orbitals often changes a share by 10 to 60% of itself, and typically moves a centre by 0.1 eV, or by 0.3 for an early metal's d and 0.7 for a metal's p."}, "notes": ["Our DFT code projects the states on free atoms' orbitals, made orthogonal by Löwdin's method, and our own script averages over energy, so counts and shares are approximate.", "A shell's centre is the mean energy of the middle 80% of its filled states, over all its element's atoms, and its marks are the means around their 10% and 90% points. Its count includes its share of the bonds, so a formally empty shell has one too.", "Energies are from the valence-band top, and states are counted down to −12 eV, or −17 for C 2p, Br 4p and Cl 3p. A shell may have gaps between its marks, so its centre is a mean and needn't be a level. Weight in a distant band can pull a mark far out, and the centre too.", "The shares of the highest filled and the lowest empty state are means over any states that are degenerate with them. Those within 0.3 eV can differ, since a flatter band nearby can outweigh that state.", "The rest of the states lies in shells that aren't named, such as most elements' outer s, or in no orbital, as between the atoms.", "These states are calculated without spin–orbit coupling, which would split Br 4p.", "The remaining notes are on the crystal's structure and ground state.", "In a crystal of molecules, the gap in r²SCAN+rVV10 was typically 35 to 45% narrower than by G₀W₀ in our tests."], "structure": {"cell": {"a": 9.464, "b": 17.8, "c": 4.261}, "sites": [["C", "4a", 0.052, 0.1136, 0], ["C", "4a", 0.0786, 0.6336, 0.0617], ["C", "4a", 0.1238, 0.5627, 0.9713], ["C", "4a", 0.1531, 0.698, 0.9829], ["C", "4a", 0.1791, 0.1205, 0.2024], ["C", "4a", 0.2253, 0.1909, 0.3028], ["C", "4a", 0.2452, 0.5566, 0.7902], ["H", "4a", 0.0345, 0.1633, 0.8572], ["H", "4a", 0.0547, 0.0637, 0.8523], ["H", "4a", 0.0651, 0.513, 0.0375], ["H", "4a", 0.117, 0.753, 0.0558], ["H", "4a", 0.1669, 0.2409, 0.2374], ["H", "4a", 0.2198, 0.0015, 0.2144], ["Br", "4a", 0.0932, 0.3577, 0.7893], ["Cl", "4a", 0.1093, 0.8961, 0.736]], "relaxed_in": "r²SCAN+rVV10", "starting_structure": "a measured one from the Crystallography Open Database"}, "values": {"filled_shells": {"C 2p": {"electrons_per_atom": 3.1, "centre_eV": null, "lower_mark_eV": null, "upper_mark_eV": -1.1}, "H 1s": {"electrons_per_atom": 0.7, "centre_eV": -5.86, "lower_mark_eV": -10.4, "upper_mark_eV": -2.9}, "Br 4p": {"electrons_per_atom": 5.1, "centre_eV": -2.35, "lower_mark_eV": -5.7, "upper_mark_eV": -0.8}, "Cl 3p": {"electrons_per_atom": 5.2, "centre_eV": -2.7, "lower_mark_eV": -5.7, "upper_mark_eV": -1.5}}, "shares_within_0.3_eV_of_the_valence_band_top_percent": {"C 2p": 65, "Br 4p": 28, "Cl 3p": 5, "H 1s": 1, "the rest": 1}, "shares_within_0.3_eV_of_the_conduction_band_bottom_percent": {"C 2p": 76, "Cl 3p": 11, "Br 4p": 2, "H 1s": 1, "the rest": 10}, "shares_of_the_highest_filled_state_percent": {"C 2p": 65, "Br 4p": 29, "Cl 3p": 5, "H 1s": 1, "the rest": 1}, "shares_of_the_lowest_empty_state_percent": {"C 2p": 77, "Cl 3p": 8, "Br 4p": 2, "H 1s": 1, "the rest": 11}}, "ground_state": {"method": "r²SCAN+rVV10", "program": "our DFT code", "energy_above_hull_meV_per_atom": 147, "magnetic_order": "none"}, "notes_on_the_results": {"notes": ["Part of C 2p lies far down, among the s bands, which pull its lower mark down to −11.7 eV, and can pull its centre too, which comes out at −5.28 eV, so neither is given as a value.", "The remaining notes are on the crystal's structure and ground state.", "Its volume ends 6% smaller than in the measured structure from which it began. The calculation leaves out thermal and zero-point expansion."]}, "run_times": {"this_property": ["Our DFT code, r²SCAN+rVV10 single point with density of states (60 atoms, 54 k-points, 312-point k-mesh for the density of states): 3.8 min on 16 vCPUs (AMD EPYC)."]}}